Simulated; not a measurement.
{"formula": "Ca3AlP3", "space_group": "Pnma", "property": "point defect", "of": {"defect": "Si on Al's site"}, "method": {"name": "r²SCAN supercell at one k-point, searched from several starting structures in PBEsol, corrected for its size, and set against HSE06's band edges", "program": "VASP 6.6.1, with our DFT code for the band edges and the permittivity, and pydefect 0.10.1 for the correction"}, "notes": ["Charges from +1 to −1 were calculated, in a supercell of 84 atoms whose images lie 12.0 Å apart. There, at one mean-value k-point, away from Γ, VASP relaxed ten defect structures with PBEsol, and then, with r²SCAN, the best at each charge that the defect held. A relaxation stops, often at its first step in the second functional, once it is predicted to gain under 4 meV more in the first or 8 meV in the second, and that gain is counted. One that runs out of steps may have up to 50 meV left. The size correction (after Kumagai and Oba) uses a static permittivity of 15.0 to 16.9 by axis.", "The remaining notes are on the crystal's structure and ground state.", "The gap in r²SCAN is typically 20 to 30% too narrow, by our tests."], "caution": "Some of these results are doubtful; see the notes after them.", "structure": {"cell": {"a": 11.985, "b": 4.072, "c": 13.081}, "sites": [["Ca", "4c", 0.0716, 0.25, 0.1043], ["Ca", "4c", 0.2732, 0.25, 0.2902], ["Ca", "4c", 0.3548, 0.25, 0.001], ["Al", "4c", 0.0568, 0.25, 0.7027], ["P", "4c", 0.0414, 0.25, 0.3506], ["P", "4c", 0.0976, 0.25, 0.8822], ["P", "4c", 0.24, 0.25, 0.6271]], "relaxed_in": "r²SCAN", "starting_structure": "a calculated one from the Alexandria database"}, "values": {"host_band_gap_eV": 1.56, "stable_charges": [1, 0], "further_charges_may_be_stable": true, "transition_levels": [{"charges": "+1/0", "above_valence_band_eV": null, "below_conduction_band_eV": null}], "formation_energy_with_fermi_level_at_valence_band_top_eV": {"+1": -0.28, "0": null, "-1": 3.22}, "formation_energy_with_fermi_level_in_mid_gap_eV": 0.5, "growth_for_these_energies": {"favours_the_defect": "most", "chemical_potentials_from_elements_at_0_K_eV": {"Si": 0.0, "Al": -0.65}, "in_equilibrium_with": ["elemental Si", "solid Ca₄SiP₄ from the Materials Project"]}, "unpaired_electrons": {"+1": 0, "0": 1}}, "ground_state": {"method": "r²SCAN", "program": "our DFT code", "energy_above_hull_meV_per_atom": 0, "magnetic_order": "none"}, "notes_on_the_results": {"notes": ["Aligned by the mean electrostatic potential, HSE06's valence-band top lies 0.27 eV below r²SCAN's, and its conduction-band bottom 0.09 eV above r²SCAN's, whose gap is 1.20 eV with the supercell's settings. Unless it is said below, a deep level stays put while those edges move, so its depth changes by that edge's shift.", "It isn't known whether the defect can turn negative.", "At a charge of +1, it has 4 P at 2.27 to 2.35 Å, where Al had 4 P at 2.40 to 2.45 Å. At a charge of 0 the defect has the localised electron. 25% of its orbital is on one Si, with 18% in all on two P and 14% in all on two Al nearby. The Si's 4 bonds to P, of 2.27 to 2.35 Å, lengthen by 0.04 Å.", "The following capture's numbers are only for information, and aren't settled, since the energy of one of its two charges isn't. At a charge of 0 the defect can capture a hole from the valence-band top, which frees 1.36 eV. The atoms then move, by 1.5 amu^½ Å in mass-weighted distance, and give 0.31 eV to phonons, so the emission peaks at 1.05 eV. Of that relaxation, 0.10 eV is the correction for the cell's size, mostly for the ions' polarisation beyond it. The motion and its forces are only those within the cell. By the forces that set off that motion, the phonons' mean energy is 39 meV, and so the Huang–Rhys factor is 8.0. That makes the band 0.26 eV wide at half its height in the cold, and 0.32 eV at 300 K. The two states' parabolas cross 0.89 eV up, which is the classical barrier to capture without light. Any error in HSE06's gap passes into these energies.", "At a charge of −1 the extra electrons spread widely from each of the search's usual starting structures that settled in PBEsol, whose conduction band lies too low. So four distorted starting structures were relaxed again at a k-point where that band lies 0.50 eV higher. The lowest structure that kept those electrons localised wasn't the best at that charge back at the usual k-point. A DX centre isn't ruled out.", "At a charge of 0 the electron is loosely trapped. In our tests such ones came out up to 1.1 eV deeper than in HSE06, so that charge's energy and levels aren't settled.", "These numbers aren't settled, and are only for information. With the Fermi level at the valence-band top, the formation energy came out at 1.08 eV at a charge of 0. A localised carrier's energy is from an orbital of the distorted cell without it, and moves with its band edge from r²SCAN to HSE06. Counted from the valence-band top, the runs put the level (+1/0) at 1.36 eV.", "With the Fermi level less than 0.28 eV above the valence-band top its energy is below zero, so it would form until it had pushed the Fermi level back.", "At a charge of −1, where it isn't stable, the last carriers may be the band's own, which only so small a cell holds near the defect. Only the nearest neighbours are listed, so longer bonds may be left out.", "The remaining notes are on the crystal's structure and ground state.", "Learned potentials relaxed some other structures of this formula and put them higher, and DFT didn't calculate them, so one may still be lower."], "on_the_method": {"known_error": "Twenty donors' levels were 0.15 eV from measured ones on average, but the seven deeper than 0.1 eV were 0.4 off and the worst 1.4; formation energies were 0.5 eV off for Schottky and Frenkel pairs, nearly all in halides, and a like calculation of neutral oxygen vacancies was 0.8 eV off."}}, "run_times": {"this_property": ["Our DFT code, r²SCAN single point (28 atoms, 20 k-points): 18 s on 4 vCPUs (AMD EPYC).", "Our DFT code, HSE06 single point (28 atoms, 24 k-points): 2.5 min on 32 vCPUs (AMD EPYC).", "Our DFT code, r²SCAN single point with band energies (28 atoms, 32 k-points, bands at 4 k-points): 25 s on 4 vCPUs (AMD EPYC).", "Our DFT code, r²SCAN DFPT Γ-point phonons, permittivity and Born charges with their ground state (28 atoms, 40 k-points, further k-points of its own for the field's response): 2.8 min on 16 vCPUs (AMD EPYC).", "pydefect, finite-size charge corrections, 16 runs: 2 to 4 s each on 4 vCPUs, summing to 42 s.", "Its runs, timed or not, include those on the perfect crystal, and any on an element, but not those behind its hull of competing phases."]}}